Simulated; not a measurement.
{"formula": "Nb6Mo3Ru", "space_group": "P2_1/m", "property": "Bader charges", "method": {"name": "r²SCAN, with Bader's analysis of the density", "program": "our DFT code", "known_error": "In our tests on over 100 crystals, our DFT code's and VASP's mean charges of an element differed by 0.01 e in the median, and by about 0.3 e at most, in perchlorates, where our DFT code's match a calculation with all the electrons."}, "notes": ["Sites are numbered by element in the order of the structure's list, and are given only where an element's atoms differ by 0.05 e or more.", "A Bader charge is not an oxidation state: in a salt it's usually smaller, and in an alloy it also counts how the atoms share the space.", "Our own script averages the atoms' charges, and gives any maximum of the density on a bond between two like atoms of a non-metal or metalloid to those atoms.", "Electrons between the atoms, as in an electride, count as an atom's unless the density has a maximum there."], "values": {"mean_charges_e": {"Nb": 0.52, "Mo": -0.61, "Ru": -1.33}, "charges_of_unlike_sites_e": {"Nb1": 0.53, "Nb2": 0.72, "Nb3": 0.16, "Nb4": 0.47, "Nb5": 0.72, "Nb6": 0.54, "Mo1": -0.57, "Mo2": -0.66, "Mo3": -0.59}, "mean_basin_volumes_Å3": {"Nb": 15.4, "Mo": 18.4, "Ru": 19.8}}, "structure": {"cell": {"a": 7.898, "b": 4.558, "c": 9.664, "beta": 105.91}, "sites": [["Nb", "2e", 0.0461, 0.25, 0.3985], ["Nb", "2e", 0.252, 0.25, 0.9971], ["Nb", "2e", 0.3505, 0.25, 0.2971], ["Nb", "2e", 0.4469, 0.25, 0.6025], ["Nb", "2e", 0.6512, 0.25, 0.1966], ["Nb", "2e", 0.8541, 0.25, 0.8047], ["Mo", "2e", 0.1519, 0.25, 0.7012], ["Mo", "2e", 0.7483, 0.25, 0.5006], ["Mo", "2e", 0.949, 0.25, 0.1001], ["Ru", "2e", 0.5495, 0.25, 0.9021]], "relaxed_in": "r²SCAN", "starting_structure": "a calculated one from the Alexandria database"}, "ground_state": {"method": "r²SCAN", "program": "our DFT code", "energy_above_hull_meV_per_atom": 7, "magnetic_order": "none"}, "run_times": {"this_property": ["Our DFT code, r²SCAN single point with Bader charges (20 atoms, 270 k-points): 36 s on 16 vCPUs (AMD EPYC)."]}}